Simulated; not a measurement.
{"formula": "Sc(O2)(PO4)", "space_group": "P2_1/c", "property": "Bader charges", "method": {"name": "r²SCAN, with Bader's analysis of the density", "program": "our DFT code", "known_error": "In our tests on over 100 crystals, our DFT code's and VASP's mean charges of an element differed by 0.01 e in the median, and by about 0.3 e at most, in perchlorates, where our DFT code's match a calculation with all the electrons."}, "notes": ["Sites are numbered by element in the order of the structure's list, and are given only where an element's atoms differ by 0.05 e or more.", "A Bader charge is not an oxidation state: in a salt it's usually smaller, and in an alloy it also counts how the atoms share the space.", "Our own script averages the atoms' charges, and gives any maximum of the density on a bond between two like atoms of a non-metal or metalloid to those atoms.", "The remaining notes are on the crystal's structure and ground state.", "Where the moments lie on non-metals, the gap in r²SCAN can be far narrower than a hybrid functional's.", "r²SCAN can choose the wrong magnetic order, or give one to a crystal that really has none."], "values": {"mean_charges_e": {"Sc": 2.17, "P": 3.92, "O": -1.02}, "charges_of_unlike_sites_e": {"O1": -1.52, "O2": -1.52, "O3": -1.52, "O4": -0.03, "O5": 0.01, "O6": -1.52}, "mean_basin_volumes_Å3": {"Sc": 10.1, "P": 2.8, "O": 17.3}}, "structure": {"cell": {"a": 5.71, "b": 9.619, "c": 11.258, "beta": 118.69}, "sites": [["Sc", "4e", 0.1961, 0.1819, 0.1765], ["P", "4e", 0.1604, 0.6773, 0.6739], ["O", "4e", 0.0111, 0.7043, 0.5209], ["O", "4e", 0.0049, 0.2348, 0.7631], ["O", "4e", 0.2008, 0.5205, 0.7005], ["O", "4e", 0.2118, 0.0298, 0.6247], ["O", "4e", 0.2742, 0.498, 0.0394], ["O", "4e", 0.4317, 0.7509, 0.7374]], "relaxed_in": "r²SCAN", "starting_structure": "a calculated one from the Alexandria database"}, "ground_state": {"method": "r²SCAN", "program": "our DFT code", "energy_above_hull_meV_per_atom": 119, "magnetic_order": "antiferromagnetic"}, "notes_on_the_results": {"notes": ["The basins leave out 14% of the cell, where the density is under 0.001 electrons per bohr³."]}, "run_times": {"this_property": ["Our DFT code, r²SCAN single point with Bader charges (32 atoms, 72 k-points, spin-polarised): 96 s on 16 vCPUs (AMD EPYC)."]}}